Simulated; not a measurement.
{"formula": "La2PdPt4Ge3", "space_group": "P-4m2", "property": "orbital make-up of the electronic states", "method": {"name": "r²SCAN, with Löwdin's projections of the states", "program": "our DFT code", "known_error": "In our tests on 61 crystals, our DFT code and VASP agreed within 0.05 eV on a centre and 1 point on a share nine times in ten, but another choice of orbitals often changes a share by 10 to 60% of itself, and typically moves a centre by 0.1 eV, or by 0.3 for an early metal's d and 0.7 for a metal's p."}, "notes": ["Our DFT code projects the states on free atoms' orbitals, made orthogonal by Löwdin's method, and our own script averages over energy, so counts and shares are approximate.", "A shell's centre is the mean energy of the middle 80% of its filled states, over all its element's atoms, and its marks are the means around their 10% and 90% points. Its count includes its share of the bonds, so a formally empty shell has one too.", "Energies are from the Fermi level, and states are counted down to −12 eV, or −17 for La 5d, Ge 4s and Ge 4p. A shell may have gaps between its marks, so its centre is a mean and needn't be a level. Weight in a distant band can pull a mark far out, and the centre too.", "Densities of states are of both spins, and are converged to about 5%, except beside narrow peaks and in dips. Those at the Fermi level are averaged over about 0.1 eV, so beside a steep edge they take in its tail.", "The rest of the states lies in shells that aren't named, such as most elements' outer s, or in no orbital, as between the atoms. Most metals' empty p shells aren't projected on, so their neighbours' counts and shares take in part of that weight.", "The d shell of La is wide enough to take in part of the neighbours' states, so its weight in the filled states and at the Fermi level can be too high.", "The f shell of La is empty in the free atom, so its count is mixed in from other states, and its weight in the filled states and at the Fermi level depends much on the projection.", "These states are calculated without spin–orbit coupling, which would split Pt 5d."], "values": {"filled_shells": {"La 5d": {"electrons_per_atom": 2.0, "centre_eV": -2.87, "lower_mark_eV": -7.5, "upper_mark_eV": -0.3}, "La 4f": {"electrons_per_atom": 0.2, "centre_eV": -2.14, "lower_mark_eV": -5.0, "upper_mark_eV": -0.2}, "Pd 4d": {"electrons_per_atom": 9.3, "centre_eV": -2.79, "lower_mark_eV": -4.8, "upper_mark_eV": -1.0}, "Pt 5d": {"electrons_per_atom": 9.0, "centre_eV": -3.69, "lower_mark_eV": -5.4, "upper_mark_eV": -1.6}, "Ge 4s": {"electrons_per_atom": 1.4, "centre_eV": -9.19, "lower_mark_eV": -10.6, "upper_mark_eV": -2.6}, "Ge 4p": {"electrons_per_atom": 2.8, "centre_eV": -3.8, "lower_mark_eV": -6.1, "upper_mark_eV": -0.6}}, "states_at_the_fermi_level_per_eV_per_atom": 0.57, "mean_states_per_eV_per_atom_in_ranges_from_the_fermi_level": {"−1.5 to 0 eV": 0.6, "−0.3 to 0 eV": 0.65, "0 to 0.3 eV": 0.5, "0 to 1.5 eV": 0.46}, "shares_at_the_fermi_level_percent": {"Ge 4p": 29, "Pt 5d": 26, "La 5d": 22, "Pd 4d": 7, "La 4f": 3, "Ge 4s": 2, "the rest": 10}, "states_at_the_fermi_level_per_eV_per_atom_of_its_element": {"La 5d": 0.63, "La 4f": 0.09, "Pd 4d": 0.41, "Pt 5d": 0.38, "Ge 4s": 0.04, "Ge 4p": 0.55}}, "structure": {"cell": {"a": 4.319, "c": 10.498}, "sites": [["La", "2g", 0, 0.5, 0.2405], ["Pd", "1a", 0, 0, 0], ["Pt", "1c", 0.5, 0.5, 0.5], ["Pt", "1d", 0, 0, 0.5], ["Pt", "2g", 0, 0.5, 0.8559], ["Ge", "1b", 0.5, 0.5, 0], ["Ge", "2g", 0, 0.5, 0.6252]], "relaxed_in": "r²SCAN", "starting_structure": "a calculated one from the Alexandria database"}, "ground_state": {"method": "r²SCAN", "program": "our DFT code", "energy_above_hull_meV_per_atom": 53, "magnetic_order": "none"}, "notes_on_the_results": {"notes": ["Within 1.5 eV of the Fermi level the density of states, per eV and atom and averaged over about 0.1 eV, is highest (0.81) at the lower end of that range. Within 1.5 eV of the Fermi level it is lowest (0.37) at +1.40 eV."]}, "run_times": {"this_property": ["Our DFT code, r²SCAN single point with density of states (10 atoms, 256 k-points, 1,575-point k-mesh for the density of states): 35 s on 16 vCPUs (AMD EPYC)."]}}